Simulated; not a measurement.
{"formula": "BeMnGa4Se8", "space_group": "P-4", "property": "electric field gradients and quadrupole couplings", "method": {"name": "r²SCAN", "program": "dft", "known_error": "In our tests on 74 crystals, none a known magnet or with a U, 83 quadrupole couplings lay typically 10% from the measured ones, but small ones can be far off, and in four salts with nearly degenerate d orbitals Fe's Mössbauer splittings were mostly 1.6 to 3 times too large."}, "notes": ["The gradients are for atoms at rest. Vzz is the tensor's principal value of largest size. A coupling is the size of eQVzz/h, for the isotope's tabulated quadrupole moment Q (Stone, IAEA, INDC(NDS)-0833, 2021). A site's number counts its element's sites in the structure's order.", "The gradients are those of the magnetic state, whose order, uneven filling of the orbitals or slight distortion can give a site a gradient or an asymmetry that the structure's symmetry forbids. Where it makes a site's atoms differ, the largest is given. An NQR line leaves out the hyperfine field of that order, which would split it.", "The remaining notes are on the crystal's structure and ground state.", "r²SCAN can choose the wrong magnetic order, or give one to a crystal that really has none."], "caution": "Some of these results are doubtful; see the notes after them.", "values": {"sites": {"Be": {"Vzz_1e21_V_per_m2": 0.068, "asymmetry": 0.0, "isotope": "9Be", "quadrupole_coupling_size_MHz": 0.087, "highest_NQR_line_MHz": 0.043}, "Mn": {"Vzz_1e21_V_per_m2": -0.176, "asymmetry": 0.05, "isotope": "55Mn", "quadrupole_coupling_size_MHz": 1.41, "highest_NQR_line_MHz": 0.422}, "Ga1": {"Vzz_1e21_V_per_m2": -1.51, "asymmetry": 0.02, "Vzz_axis": "along c", "isotope": "69Ga", "quadrupole_coupling_size_MHz": 6.23, "highest_NQR_line_MHz": 3.11}, "Ga2": {"Vzz_1e21_V_per_m2": 2.35, "asymmetry": 0.0, "Vzz_axis": "along c", "isotope": "69Ga", "quadrupole_coupling_size_MHz": 9.72, "highest_NQR_line_MHz": 4.86}, "Ga3": {"Vzz_1e21_V_per_m2": 1.32, "asymmetry": 0.39, "Vzz_axis": "at right angles to c", "isotope": "69Ga", "quadrupole_coupling_size_MHz": 5.45, "highest_NQR_line_MHz": 2.79}, "Se1": {"Vzz_1e21_V_per_m2": -23.4, "asymmetry": 0.34}, "Se2": {"Vzz_1e21_V_per_m2": -21.0, "asymmetry": 0.81}}}, "structure": {"cell": {"a": 5.509, "c": 10.943}, "sites": [["Be", "1a", 0, 0, 0], ["Mn", "1d", 0.5, 0.5, 0.5], ["Ga", "1b", 0, 0, 0.5], ["Ga", "1c", 0.5, 0.5, 0], ["Ga", "2g", 0, 0.5, 0.2436], ["Se", "4h", 0.2298, 0.2494, 0.8776], ["Se", "4h", 0.2314, 0.7449, 0.6374]], "relaxed_in": "r²SCAN", "starting_structure": "a calculated one, made by putting other elements into a structure from the Materials Project or the Crystallography Open Database and relaxing it with the learned potential PET-OMat"}, "ground_state": {"method": "r²SCAN", "program": "dft", "energy_above_hull_meV_per_atom": 11, "magnetic_order": "antiferromagnetic"}, "notes_on_the_results": {"notes": ["By Löwdin's projections, Ga1's p orbital along the axis of Vzz holds 0.58 electrons, and the two across it 0.58 each on average; Ga2's p orbital along the axis of Vzz holds 0.54 electrons, and the two across it 0.58 each on average; Ga3's p orbital along the axis of Vzz holds 0.56 electrons, and the two across it 0.58 each on average. These counts move charge from anions to cations, so they compare only between sites with like neighbours, and to about 0.03 electron. In our tests an imbalance of under 0.2 electron followed the gradient poorly.", "Where the asymmetry is near 1, Vzz's sign and axis say little.", "The remaining notes are on the crystal's structure and ground state.", "Without a U, the gap in r²SCAN of a compound with moments on an open d shell can be several times too narrow."]}, "run_times": {"this_property": ["r²SCAN single point with electric field gradients (28 atoms, 64 k-points, spin-polarised): 3.1 min on 16 vCPUs (Intel Xeon).", "r²SCAN single point (28 atoms, 64 k-points, spin-polarised): 4.3 min on 16 vCPUs (Intel Xeon).", "Together these used 2.0 vCPU-hours."]}}